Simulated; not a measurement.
{"formula": "Ca2Pd2Ag", "space_group": "Immm", "property": "phonon spectrum", "method": {"name": "harmonic phonons by finite displacements in r²SCAN", "program": "The DFT code for the forces and phonopy 4.13 for the interpolation, with our own scripts for the force constants and sums", "known_error": "In our tests on crystals that r²SCAN makes metals without moments, the entropy at 298 K was typically 2% from the measured one and at worst 13% too low (13 crystals), the highest optical frequency at Γ, without any longitudinal shift, typically 4% and at worst 14% (14), and the zone's boundary wasn't tested."}, "notes": ["The force constants are from frozen waves at 12 distinct wavevectors, on a superlattice that is at least 11 Å across.", "The electrons are smeared by 0.15 eV, which weakens any anomaly that comes from the Fermi surface.", "The sums over the modes are given whether or not the crystal survives to each temperature, and leave out anharmonicity, thermal expansion and the electrons' part.", "The k-points can move a metal's low modes far: in our tests a denser mesh raised one by half in one metal, and made a large imaginary one real in another.", "An instability that the Fermi surface causes between the calculated wavevectors could be missed, as could a weak one to a uniform strain.", "The Debye temperature is that of a Debye spectrum with the same mean frequency, and can lie far from the usual one, which rests on the sound waves.", "The dispersion's lines are in the reciprocal axes of the conventional cell, and run from Γ up to the wave that doubles the primitive cell. A point with * is interpolated, which is least sure for the lowest branches, and can make a real mode imaginary.", "Wavevectors q are in the reciprocal axes of the conventional cell."], "structure": {"cell": {"a": 4.475, "b": 5.787, "c": 8.421}, "sites": [["Ca", "4i", 0, 0, 0.2975], ["Pd", "4g", 0, 0.2689, 0], ["Ag", "2b", 0, 0.5, 0.5]], "relaxed_in": "r²SCAN", "starting_structure": "a calculated one from the Materials Project"}, "values": {"has_imaginary_modes": false, "highest_frequency_cm-1": 226, "optical_frequencies_at_gamma_cm-1": [65, 98, 119, 120, 126, 132, 147, 164, 168, 174, 182, 216], "frequencies_at_zone_boundary_cm-1": {"q = (0, 1/2, 1/2)": [50, 56, 67, 85, 94, 102, 104, 135, 142, 148, 150, 167, 176, 181, 210], "q = (1/2, 1/2, 0)": [50, 53, 63, 75, 81, 98, 102, 122, 151, 162, 167, 167, 170, 193, 214], "q = (0, 0, 1)": [52, 53, 57, 90, 98, 108, 110, 118, 126, 149, 151, 160, 187, 199, 226], "q = (1/2, 0, 1/2)": [54, 60, 74, 84, 95, 109, 124, 134, 138, 141, 157, 164, 170, 198, 206]}, "dispersion_cm-1": {"(ζ, 0, 0)": {"ζ = 0": [0, 0, 0, 65, 97, 119, 120, 126, 132, 147, 164, 168, 174, 182, 216], "ζ = 1/4*": [32, 43, 62, 74, 97, 97, 119, 122, 151, 154, 157, 167, 168, 178, 217], "ζ = 1/2": [53, 60, 68, 83, 97, 111, 122, 136, 138, 149, 153, 161, 167, 184, 219], "ζ = 3/4*": [57, 58, 77, 85, 94, 98, 120, 121, 132, 140, 153, 168, 184, 188, 221], "ζ = 1": [52, 53, 57, 90, 98, 108, 110, 118, 126, 149, 151, 160, 187, 199, 226]}, "(0, ζ, 0)": {"ζ = 0": [0, 0, 0, 65, 97, 119, 120, 126, 132, 147, 164, 168, 174, 182, 216], "ζ = 1/4*": [23, 30, 55, 65, 96, 108, 113, 136, 136, 157, 157, 159, 171, 181, 215], "ζ = 1/2": [44, 49, 69, 84, 94, 101, 103, 137, 138, 146, 158, 165, 170, 181, 216], "ζ = 3/4*": [53, 55, 65, 81, 95, 112, 116, 119, 119, 149, 157, 160, 184, 190, 223], "ζ = 1": [52, 53, 57, 90, 98, 108, 110, 118, 126, 149, 151, 160, 187, 199, 226]}, "(0, 0, ζ)": {"ζ = 0": [0, 0, 0, 65, 97, 119, 120, 126, 132, 147, 164, 168, 174, 182, 216], "ζ = 1/4*": [17, 18, 38, 66, 97, 118, 119, 124, 130, 144, 162, 175, 178, 183, 213], "ζ = 1/2": [33, 35, 57, 78, 96, 114, 119, 119, 127, 141, 156, 178, 185, 187, 213], "ζ = 3/4*": [47, 47, 58, 92, 94, 110, 113, 118, 126, 144, 151, 169, 186, 196, 222], "ζ = 1": [52, 53, 57, 90, 98, 108, 110, 118, 126, 149, 151, 160, 187, 199, 226]}}, "density_of_states": {"bin_width_cm-1": 20, "percent_of_modes": [0, 2, 12, 10, 12, 11, 10, 13, 14, 9, 6, 0]}, "mean_frequency_cm-1": 125, "mean_frequency_by_element_cm-1": {"Ca": 154, "Pd": 106, "Ag": 102}, "debye_temperature_of_the_mean_frequency_K": 239, "widest_gap_cm-1": 7, "branch_groups": [{"branches": 14, "range_cm-1": [0, 199], "kinetic_energy_percent": {"Pd": 42, "Ca": 37, "Ag": 21}}, {"branches": 1, "range_cm-1": [206, 226], "kinetic_energy_percent": {"Ca": 89}}], "zero_point_energy_meV_per_atom": 23.2, "vibrational_free_energy_meV_per_atom": {"50 K": 22, "100 K": 16, "200 K": -9, "298 K": -46, "600 K": -202, "1000 K": -470}, "vibrational_entropy_J_per_K_mol_atoms": {"50 K": 5.9, "100 K": 16.3, "200 K": 31.1, "298 K": 40.5, "600 K": 57.7, "1000 K": 70.3}, "isochoric_heat_capacity_J_per_K_mol_atoms": {"50 K": 10.6, "100 K": 18.9, "200 K": 23.1, "298 K": 24.1, "600 K": 24.7, "1000 K": 24.9}, "isochoric_specific_heat_at_298_K_J_per_g_K": 0.301, "mean_on_site_force_constant_N_per_m": {"Ca": 60, "Pd": 82, "Ag": 84}, "rms_displacement_along_one_axis_at_298_K_Å": {"Ca": 0.11, "Pd": 0.108, "Ag": 0.123}, "rms_displacement_along_one_axis_at_0_K_Å": {"Ca": 0.055, "Pd": 0.043, "Ag": 0.045}, "rms_displacement_by_axis_at_298_K_Å": {"Ca": {"a": 0.116, "b": 0.113, "c": 0.102}, "Pd": {"a": 0.106, "b": 0.109, "c": 0.11}, "Ag": {"a": 0.097, "b": 0.108, "c": 0.155}}}, "ground_state": {"method": "r²SCAN", "program": "dft", "energy_above_hull_meV_per_atom": 0, "magnetic_order": "none"}, "notes_on_the_results": {"notes": ["The zone's boundary is listed only where a wave doubles the cell. The softest mode there has 66% of its kinetic energy on Pd and 33% on Ag, and moves the atoms mostly along a."]}, "run_times": {"this_property": ["r²SCAN single point, 55 runs: from 18 s (5 atoms, 768 k-points) to 91 s (20 atoms, 192 k-points) on 16 vCPUs (AMD EPYC), summing to 46 min.", "phonopy, phonon spectrum and thermal properties from given force constants (5 atoms): 2 s on 4 vCPUs (AMD EPYC).", "phonopy, phonon density of states from given force constants (5 atoms): 2 s on 4 vCPUs (AMD EPYC).", "phonopy, phonon dispersion from given force constants (5 atoms): 2 s on 4 vCPUs (AMD EPYC).", "Together these used 12 vCPU-hours."]}}